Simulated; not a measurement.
{"formula": "Mg3Bi2", "space_group": "P-3m1", "property": "relaxed structure and ground state", "method": {"name": "LAK", "program": "VASP 6.6.1", "in_general": "The crystal is relaxed with density functional theory in VASP, a plane-wave PAW code, using LAK, a meta-GGA functional, with spin. DFT starts from a learned potential's guess (PET-MAD or PET-OMat) where that lies near the starting structure, and from the starting structure too where the guess goes far. A few collinear magnetic orders are tried wherever a moment survives, and the relaxation keeps the starting symmetry unless such an order lowers it. All this is at 0 K, for perfectly ordered crystals, without zero-point energy, spin–orbit coupling, a Hubbard U or long-range dispersion forces. VASP gives the energies, forces and stresses, and our own optimiser moves the atoms and the cell, with the stress corrected for the finite cutoff."}, "values": {"volume_Å3_per_atom": 29.1, "density_g_per_cm3": 5.6, "formation_energy_eV_per_atom": -0.129, "band_gap_eV": 0.0, "magnetic_order": "none"}, "structure": {"cell": {"a": 4.725, "c": 7.525}, "sites": [["Mg", "1a", 0, 0, 0], ["Mg", "2d", "1/3", "2/3", 0.3761], ["Bi", "2d", "1/3", "2/3", 0.7777]], "relaxed_in": "LAK", "starting_structure": "a calculated one from the Materials Project", "before_relaxation": {"space_group": "P-3m1", "cell": {"a": 4.676, "c": 7.407}, "sites": [["Mg", "1a", 0, 0, 0], ["Mg", "2d", "1/3", "2/3", 0.37], ["Bi", "2d", "1/3", "2/3", 0.777]]}}, "notes_on_the_results": {"notes": ["Relaxed Mg₃Bi₂: space group P-3m1, 5 atoms in the primitive cell, 29.10 Å³ per atom, 5.60 g/cm³", "Neighbours: Mg1 has 6 Bi at 3.20 Å [octahedron, angles 85 to 95°]. Mg2 has 4 Bi (3 at 2.96 and 1 at 3.02 Å) and 3 Mg at 3.30 Å. Bi has 7 Mg (3 at 2.96, 1 at 3.02 and 3 at 3.20 Å).", "Formation energy: −0.129 eV per atom, from hcp Mg (space group P6_3/mmc) and rhombohedral Bi (space group R-3m).", "Magnetism: no moments survive from a start with parallel spins.", "Band gap (LAK): none, or under 0.05 eV, as the valence and conduction bands touch or nearly do. The density of states at the Fermi level, averaged over about 0.1 eV, is 0.02 per eV per atom."]}, "run_times": {"this_calculation": ["VASP, LAK single point, 2 runs (5 atoms): 65 s (36 k-points, spin-polarised, light settings) and 1.9 min (450 k-points) on 4 vCPUs (AMD EPYC).", "The learned potential PET-OMat, finite-difference Hessian to precondition DFT's relaxation, 2 runs (5 atoms): 9 to 11 s each on 4 vCPUs (AMD EPYC).", "VASP, LAK relaxation (5 atoms, 100 k-points, 4 steps): 3.6 min on 4 vCPUs (AMD EPYC).", "VASP, LAK relaxation (5 atoms, 196 k-points, 3 steps): 1.9 min on 16 vCPUs (Intel Xeon).", "VASP, LAK single point with band energies (5 atoms, 450 k-points, bands at 502 k-points): 5.8 min on 16 vCPUs (AMD EPYC).", "Together these used 2.5 vCPU-hours."]}}